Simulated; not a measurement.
{"formula": "BaAgZr2F11", "space_group": "I4_1/a", "property": "vacancy", "of": {"defect": "F vacancy", "site": ["F", "16f", 0.0714, 0.036, 0.1738], "charge": 0}, "method": {"name": "r²SCAN supercell, relaxed in a fixed cell", "program": "dft", "known_error": "In 25 pure metals the vacancy's energy was 0.3 eV from the measured one on average and up to 1.1 eV off, and five vacancies other than O's in compounds with a gap were 0.2 to 1.1 eV too low; no alloy or metallic compound was checked, and of magnetic compounds only two oxides, whose O vacancies were 0.3 and 0.9 eV too high."}, "notes": ["It is in a supercell of 120 atoms that repeats every 11.6 Å.", "In the compound the chemical potential of F is at most its element's, and wherever it is lower, the vacancy costs less by as much.", "Only the neutral defect was calculated, though in a crystal with a gap a charged one may cost less.", "An element's sites are numbered in the order in which the structure lists them.", "The remaining notes are on the crystal's structure and ground state.", "r²SCAN puts Cu's and Ag's filled d levels too high, so such a compound's gap is typically 1 to 2 eV too narrow, and can close."], "values": {"formation_energy_with_its_atom_put_in_its_element_eV": 5.42, "the_same_with_no_atom_moved_eV": 6.17, "element_as": "F₂ molecules", "change_of_net_moment_muB": 1.0}, "structure": {"origin_choice": 2, "cell": {"a": 8.228, "c": 24.222}, "sites": [["Ag", "8e", 0, 0.25, 0.0042], ["Ba", "8e", 0, 0.25, 0.5373], ["Zr", "16f", 0.1407, 0.0351, 0.8739], ["F", "8e", 0, 0.25, 0.372], ["F", "16f", 0.0695, 0.0436, 0.0764], ["F", "16f", 0.0714, 0.036, 0.1738], ["F", "16f", 0.1077, 0.4327, 0.4516], ["F", "16f", 0.123, 0.4452, 0.2999], ["F", "16f", 0.1148, 0.4418, 0.6282]], "relaxed_in": "r²SCAN", "starting_structure": "a guess, made by putting other elements into another crystal's structure, and relaxing or resizing it with learned potentials"}, "ground_state": {"method": "r²SCAN", "program": "dft", "energy_above_hull_meV_per_atom": 0, "magnetic_order": "none"}, "notes_on_the_results": {"notes": ["Of the sites that DFT relaxed, the cheapest is F3.", "Relaxing moves the nearest atoms: 2 Zr by 0.18 Å outwards on average; 4 F by between 1.62 Å inwards and 0.10 Å outwards; 1 Ag by 0.08 Å inwards. The distances that shorten by 0.4 Å or more, to under 3.6 Å, are 1 Ag–Ag from 4.12 to 2.70 Å, 1 Ag–Zr from 3.80 to 3.30 Å, 1 Ag–F from 4.48 to 2.79 Å, 1 Ag–F from 3.66 to 2.84 Å, 1 Ag–F from 4.08 to 3.06 Å, 1 Ag–F from 4.34 to 3.24 Å and 5 more, which may include new bonds. One further Ag atom moves by 1.4 Å.", "The crystal's gap in r²SCAN is 4.09 eV, and the vacancy leaves 1.0 electrons in it, about 2.2 eV above the valence band, and 1.0 empty states in it, about 3.0 eV above the valence band.", "A learned potential (PET-OMat) gave DFT its first guesses, and found no other low minimum by pushing the atoms around this vacancy. Also relaxed: F2, at the same energy (its largest move is Ag's 1.43 Å, its shortest new contact is Ag–Ag at 2.71 Å and its highest filled level lies about 2.2 eV above the valence band); F5 from the undistorted crystal, 0.12 eV higher (its largest move is Ag's 0.83 Å, its shortest new contact is Ag–Zr at 3.15 Å and its highest filled level lies about 2.0 eV above the valence band); F3 from the undistorted crystal, 0.36 eV higher (its largest move is Ag's 1.18 Å, its shortest new contact is Ag–F at 2.84 Å and its highest filled level lies about 2.2 eV above the valence band); F6, 0.71 eV higher; F1, 0.93 eV higher; F4 from the undistorted crystal, 0.96 eV higher."]}, "run_times": {"this_property": ["The learned potential PET-OMat, relaxations of a supercell with a vacancy (119 atoms, 6 defect positions): 3.4 min on 16 vCPUs (Intel Xeon).", "r²SCAN relaxation in a fixed cell, 21 runs (6 k-points): from 78 s (119 atoms, 6 steps) to 7.6 min (119 atoms, spin-polarised, 7 steps) on 16 vCPUs, summing to 74 min.", "r²SCAN single point, 31 runs: from 26 s (60 atoms, 24 k-points) to 3.8 min (119 atoms, 12 k-points, spin-polarised) on 16 vCPUs, summing to 68 min.", "r²SCAN single point (60 atoms, 12 k-points): 34 s on 4 vCPUs (Intel Xeon).", "Together these used 39 vCPU-hours.", "Its runs, timed or not, include those on the perfect crystal, but not any shared ones behind its element's energy."]}}